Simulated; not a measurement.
{"formula": "Ce4FeBi2", "space_group": "I4/mmm", "property": "plasma frequency and Fermi velocity", "method": {"name": "r²SCAN+rVV10", "program": "The DFT code and BoltzTraP2 26.3.1", "known_error": "In our tests on 28 metals, its plasma frequencies missed the measured ones by 13% in the median and were mostly too high, most of all in the magnets Fe and FeSn, at 1.7 and 2.6 times the measured."}, "notes": ["BoltzTraP2 interpolated the bands from 264 irreducible k-points. The sums over the Fermi surface are at 300 K, without spin–orbit coupling. The plasma frequency is Drude's, unscreened. All electrons are taken to have one mean free path λ, which isn't calculated. Correlations that make electrons heavier are left out.", "These are the figures of the magnetic order that is given, and can change much with that order.", "Where Ce's 4f states lie at the Fermi level, their correlation can make the real velocity and plasma frequency far lower.", "The remaining notes are on the crystal's structure and ground state.", "r²SCAN leaves the 4f electron of trivalent Ce at the Fermi level, which can make an insulator a metal. A partly filled 4f shell has several states in r²SCAN, and a calculation can end in one that is up to 0.1 eV per atom above the lowest.", "r²SCAN+rVV10 can give a metal moments that are too large, or that the real one lacks, and can choose the wrong order."], "values": {"plasma_frequency_eV": 2.28, "rms_fermi_velocity_1e5_m_per_s": 2.74, "resistivity_times_mean_free_path_1e-16_ohm_m2": 29.3, "lowest_plasma_frequency_eV": 1.53, "highest_plasma_frequency_eV": 2.58, "resistivity_times_mean_free_path_along_best_axis_1e-16_ohm_m2": 23.2, "resistivity_times_mean_free_path_along_worst_axis_1e-16_ohm_m2": 61.1, "spin_polarisation_of_current_percent": -10}, "structure": {"cell": {"a": 4.781, "c": 17.828}, "sites": [["Ce", "4c", 0, 0.5, 0], ["Ce", "4e", 0, 0, 0.1695], ["Fe", "2a", 0, 0, 0], ["Bi", "4e", 0, 0, 0.358]], "relaxed_in": "r²SCAN+rVV10", "starting_structure": "a calculated one from the Alexandria database"}, "ground_state": {"method": "r²SCAN+rVV10", "program": "dft", "energy_above_hull_meV_per_atom": 0, "magnetic_order": "ferromagnetic"}, "notes_on_the_results": {"notes": ["The plasma frequency is 2.58 eV in the ab plane and 1.53 along c, with a root mean square of 2.28.", "The resistivity times λ is 23.2 × 10⁻¹⁶ Ω m² in the ab plane and 61.1 along c, with a harmonic mean of 29.3.", "The mean plasma frequency is 1.53 eV for the majority spin and 1.69 eV for the minority spin, which add in squares. In these sums the two spins have 0.57 and 0.20 states per eV and atom, with root-mean-square velocities of 2.14 and 3.98 × 10⁵ m/s. With one relaxation time, the current's spin polarisation is 10%, in favour of the minority spin."]}, "run_times": {"this_property": ["r²SCAN+rVV10 single point with band energies, 5 runs (7 atoms, 512 k-points, spin-polarised): from 1.8 min (bands at 264 k-points) to 3.2 min (bands at 108 k-points) on 16 vCPUs (Intel Xeon), summing to 12 min.", "BoltzTraP2, band interpolation and Boltzmann transport, 3 runs (7 atoms, 16 bands): from 6 s (46 irreducible k-points) to 8 s (264 irreducible k-points) on 4 vCPUs (AMD EPYC), summing to 21 s.", "Together these used 3.2 vCPU-hours."]}}